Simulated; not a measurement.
{"formula": "Ba3Nb2O2(PO4)4", "space_group": "P-1", "property": "band gap", "method": {"name": "HSE06, without phonons or spin–orbit coupling, but for the values that name the coupling", "program": "dft"}, "notes": ["Coordinates of k are in the reciprocal axes of the conventional cell."], "values": {"band_gap_eV": 4.9, "gap_type": "indirect, but nearly direct", "valence_top_at": "zone-boundary point k = (0, 0.5, 0)", "conduction_bottom_at": "Γ", "least_direct_gap_eV": 4.91, "least_direct_gap_at": "zone-boundary point k = (0, 0.5, 0)", "band_gap_with_spin_orbit_eV": 4.9}, "structure": {"cell": {"a": 4.943, "b": 8.986, "c": 9.564, "alpha": 87.42, "beta": 79.97, "gamma": 78.92}, "sites": [["Ba", "1a", 0, 0, 0], ["Ba", "2i", 0.5056, 0.7706, 0.4067], ["Nb", "2i", 0.2339, 0.6162, 0.7714], ["P", "2i", 0.2034, 0.6306, 0.1396], ["P", "2i", 0.3188, 0.1232, 0.2793], ["O", "2i", 0.034, 0.7525, 0.2406], ["O", "2i", 0.0462, 0.1871, 0.2169], ["O", "2i", 0.0652, 0.4902, 0.1396], ["O", "2i", 0.249, 0.0676, 0.4304], ["O", "2i", 0.232, 0.5691, 0.5956], ["O", "2i", 0.2558, 0.6919, 0.9878], ["O", "2i", 0.4677, 0.2608, 0.2865], ["O", "2i", 0.4881, 0.5718, 0.1913], ["O", "2i", 0.4935, 0.0011, 0.1797]], "relaxed_in": "r²SCAN", "starting_structure": "a measured one from the Crystallography Open Database"}, "ground_state": {"method": "r²SCAN", "program": "dft", "energy_above_hull_meV_per_atom": 0, "band_gap_eV": 3.71, "magnetic_order": "none"}, "notes_on_the_results": {"notes": ["Spin–orbit coupling doesn't change the gap in r²SCAN on this structure, and so is taken not to change HSE06's."], "on_the_method": {"known_error": "In our tests on 35 oxides of early transition metals to which it gave over 4 eV, HSE06's gap was always wider than the measured one, mostly an edge of absorption, by 1.0 eV on average."}}, "run_times": {"this_property": ["HSE06 single point with band energies (27 atoms, 16 k-points, bands at 1 k-point): 21 s on 16 vCPUs (AMD EPYC).", "r²SCAN+SOC single point with band energies (27 atoms, 24 k-points, with a search for the band edges over many further k-points): 32 s on 16 vCPUs (AMD EPYC).", "Together these used 14 vCPU-minutes.", "Of these, the runs added for a study of the band edges with spin–orbit coupling (methods run: r²SCAN+SOC) used 8.5 vCPU-minutes.", "A calculation may also rest on runs that weren't added for it."]}}